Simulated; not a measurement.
{"fragment": "CF3CCHC(CF2)O", "formula": "C5HOF5", "face": "θ-CuAl₂(101)", "about": "Part of a network of reactions for the thermal atomic layer deposition of CuAl2 on itself. The slab was cut from the crystal at rev-vdW-DF2's lattice (a = 6.044, c = 4.870 Å), and is 6.3 Å thick, with its lowest 42% of atoms held and Al and Cu outermost. In rev-vdW-DF2 its surface energy is 20% above that of the lowest face that was tried, (001), at chemical potentials midway between those of the film's equilibria with its two neighbouring solids. In rev-vdW-DF2's tests of this slab with Cl, CO and an adatom, a finer k-mesh than the energies' moved an energy of adsorption by up to 0.03 eV (2.5%), a wider cell (where the site was the same) by 0.01 eV (1.1%), and more held layers by 0.11 eV (10.4%), where the percentages are of those energies' mean size. By rev-vdW-DF2's static energies this ending would take up more Al even at the film's Al-poor limit, so a lone fragment here binds to a face that would probably be partly covered. The film is taken to be this form of the crystal, though it may grow in another, or be amorphous.", "method": "Plane-wave PAW DFT. rev-vdW-DF2 made the structures and vibrations, from starts that learned potentials proposed, and r²SCAN+rVV10, optB88-vdW and RPBE are single points on those structures. optB88-vdW is close kin to rev-vdW-DF2, so their agreement shows little, and RPBE has no dispersion, so it binds large fragments too weakly. A star marks what is adsorbed. Each fragment is alone in its cell on a clean face, where a film that grows is crowded and rough. Energies are electronic, with no zero-point energy unless they say so. The slab is Al64Cu32, with its lowest 40 atoms held, in a cell of 1.88 nm² by 22.5 Å, with a dipole correction. Its k-mesh is 2×2 shifted for structures and 2×2 shifted for energies, which are extrapolated from a Gaussian smearing of 0.2 eV. Each energy had a search for lower electronic states. rev-vdW-DF2's also tested for a magnet, and the other methods have spin only where it found one. Free molecules and solids were relaxed in rev-vdW-DF2 too, in cells and meshes of their own, and each method has one cutoff for them and the slab. Atoms count as bonded within 1.22 times the sum of their covalent radii plus 0.1 Å, and hollows of different stacking aren't told apart. Wavenumbers are with the slab held still, so by the reduced mass the stretch of a bond to one of its atoms is too low, by up to about half where that atom is much the lighter.", "search": "The learned potential PET-MAD relaxed 112 starts, which were made by docking it at random sites. It then tried 96 changes to the lowest. Another learned potential relaxed 144 more starts. DFT relaxed 5 of the proposed structures. Its state came from none of those searches' starts, but from a second search or a saddle's descent.", "known_errors": ["Against 9 binding energies of H, O and small molecules on Ru, Rh and Ir, derived from measurements, the mean absolute error was 0.33 eV (29% of the mean size) in rev-vdW-DF2, 0.49 (43%) in r²SCAN+rVV10, 0.33 (29%) in optB88-vdW and 0.29 (25%) in RPBE. In rev-vdW-DF2, all of them were too strong. RPBE's error is mostly that of NH₃ and two alkanes, which it binds too weakly or not at all. In rev-vdW-DF2, 7 differences between them of over 0.2 eV (0.61 on average) were 25% off, and 100% had the right sign. So rev-vdW-DF2 missed our pass mark (0.2 eV and 25%, with differences under 50% off and 85% right in sign). Trends between faces are barely tested. No measured case had a halogen, a precursor or a large ligand, or was on Mo or a compound.", "A random 75 early fragments were searched again, about three times as hard and from another seed. In rev-vdW-DF2 that found a state over 0.1 eV lower (3% of a mean formation energy) in 6 of them, by at most 0.8 eV. The larger ones among them had had about 50 to 65 starts on PET-MAD, where later ones have 112."], "first_starts_that_became_something_else_on_PET-MAD": {"CF2CCHC(CF2)O* + F*": 26, "CF3CCHC(CF)O* + F*": 16, "CF2CCHC(CF)O* + 2 F*": 8, "cyclo[C(CF3)CF2C(O)CH]*": 2, "others": 5}, "formation_energy_eV": {"reaction": "H2O(g) + 5 CH4(g) + 5 HF(g) → CF3CCHC(CF2)O* + 13 H2(g)", "rev-vdW-DF2": 8.05, "r²SCAN+rVV10": 8.66, "optB88-vdW": 7.62, "RPBE": 10.97, "range": "3.35 eV, 38% of their mean size (1.04 eV without RPBE)", "signs": "agree"}, "in_rev-vdW-DF2": {"bonded": "O to 2 Al; C to 1 Al and 1 Cu; C to 1 Al", "bonds_to_the_slab_Å": {"O1–Al(s)": [1.89, 1.98], "C5–Al(s)": [1.99], "C5–Cu(s)": [2.1], "C10–Al(s)": [2.06]}, "own_bonds_Å": {"O1–C2": 1.43, "C2–C3": 1.36, "C3–C5": 1.44, "C5–C6": 1.49, "C6–F7": 1.38, "C6–F8": 1.37, "C6–F9": 1.37, "C2–C10": 1.48, "C10–F11": 1.38, "C10–F12": 1.43}, "bader_charge_e": -2.86, "bader_charges_e": {"O1": -1.5, "C2": 0.34, "C3": 0.01, "C5": -0.74, "C6": 1.63, "F7": -0.67, "F8": -0.63, "F9": -0.62, "C10": 0.52, "F11": -0.64, "F12": -0.63}, "work_function_eV": {"clean": 4.58, "with_it": 5.02}, "d_band_centre_of_the_bonded_atoms_when_clean_eV": -3.3, "largest_move_of_a_slab_atom_Å": 0.56, "poses_and_their_eV_above_it_on_the_structures_mesh": [["O to 2 Al; C to 1 Al and 1 Cu; C to 1 Al", 0.0], ["O to 3 Al; C to 1 Cu; C to 1 Al (×2)", 0.09], ["O to 2 Al; C to 2 Al; C to 1 Al", 0.33], ["O to 1 Al; C to 1 Al and 1 Cu; C to 1 Al", 0.34]], "structure_Å": "O1 0.00 0.00 -0.12; C2 -0.17 -0.65 1.14; C3 0.94 -1.02 1.82; H4 0.77 -1.53 2.77; C5 2.29 -0.78 1.37; C6 3.30 -0.98 2.45; F7 4.58 -0.76 2.01; F8 3.30 -2.23 3.01; F9 3.12 -0.11 3.50; C10 -1.57 -0.87 1.55; F11 -1.62 -1.83 2.55; F12 -2.09 0.31 2.17; Al(s) 0.48 -1.02 -1.74; Al(s) -0.48 1.81 -0.35; Cu(s) 2.31 -2.18 -0.20; Al(s) 2.55 0.64 0.01; Al(s) -2.71 -1.27 -0.12"}, "run_times": ["a search for a fragment's poses with the learned potential PET-MAD (108 atoms): 1,023 s on 16 vCPUs (AMD EPYC).", "relaxations with a learned potential, and not DFT (108 atoms): 39 s on one shared H100.", "rev-vdW-DF2 relaxation of a slab, 6 runs (96 to 108 atoms): 132 to 287 s each on 16 vCPUs (AMD EPYC, Intel Xeon).", "rev-vdW-DF2 single point on a slab, with a search for lower electronic states, 4 runs (96 to 108 atoms): 22 to 296 s each on 16 vCPUs (AMD EPYC, Intel Xeon).", "r²SCAN+rVV10 single point on a slab, with a search for lower electronic states, 2 runs (96 to 108 atoms): 81 to 327 s each on 16 vCPUs (AMD EPYC, Intel Xeon).", "optB88-vdW single point on a slab, with a search for lower electronic states, 2 runs (96 to 108 atoms): 64 to 84 s each on 16 vCPUs (Intel Xeon).", "RPBE single point on a slab, with a search for lower electronic states, 2 runs (96 to 108 atoms): 20 to 120 s each on 16 vCPUs (AMD EPYC, Intel Xeon).", "rev-vdW-DF2 force constants of an adsorbate by finite differences in the DFT code, 2 runs (108 atoms): 782 to 1,317 s each on 16 vCPUs (AMD EPYC)."]}